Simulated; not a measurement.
{"formula": "LiCuPa2S5", "space_group": "Cmc2_1", "property": "refractive index and optical absorption", "method": {"name": "r²SCAN by independent particles, moved to HSE06's gap, without excitons, local fields, phonons or spin–orbit coupling", "program": "dft", "known_error": "We have no test on magnets, and in our tests on 54 other crystals with direct gaps over 1.2 eV, it missed the refractive index measured below the gap by 3% on average."}, "notes": ["Spin–orbit coupling, which is left out, splits a partly filled f shell, and may change the gap and this spectrum markedly.", "The onsets share the error of HSE06's gap. We have no test on such magnets, and in our tests on four magnetic dioxides of actinides HSE06 missed the measured gap by 0.3 eV on average.", "The remaining notes are on the crystal's structure and ground state.", "Few compounds of Pa have been made, so a missing competing phase is likelier than usual.", "A partly filled 5f shell has several states in r²SCAN, and a calculation can end in one that is up to 0.1 eV per atom above the lowest, with another gap and another ranking of the magnetic orders.", "r²SCAN puts the filled 5f levels of protactinium too high and the empty ones too low, so the real gap may be much wider than r²SCAN's.", "The ground state's band edges weren't searched for again with spin–orbit coupling, so its gap with that may be too wide. The ground state's two gaps alone don't show whether spin–orbit coupling has inverted the bands.", "r²SCAN can choose the wrong magnetic order, or give one to a crystal that really has none."], "caution": "Some of these results are doubtful; see the notes after them.", "values": {"refractive_index_at_long_wavelengths": 3.89, "electronic_permittivity": 15.2, "refractive_index_at_589_nm": 3.22, "refractive_index_at_589_nm_by_polarisation": {"along a": 2.77, "along b": 3.51, "along c": 3.34}, "birefringence_at_long_wavelengths": 0.781, "birefringence_at_589_nm": 0.742, "abbe_number": null, "onset_of_direct_absorption_at_1_per_μm_eV": 0.7, "onset_above_band_gap_eV": 0.05, "onset_of_direct_absorption_at_10_per_μm_eV": 1.01, "direct_absorption_at_589_nm_per_μm": 24, "efficiency_of_an_ideal_solar_cell_0.5_μm_thick_by_direct_absorption_percent": 20.5}, "structure": {"cell": {"a": 3.749, "b": 15.732, "c": 11.461}, "sites": [["Li", "4a", 0, 0.1739, 0], ["Cu", "4a", 0, 0.4492, 0.3954], ["Pa", "4a", 0, 0.1227, 0.3141], ["Pa", "4a", 0, 0.1252, 0.6647], ["S", "4a", 0, 0.0056, 0.9823], ["S", "4a", 0, 0.3051, 0.6567], ["S", "4a", 0, 0.3118, 0.3279], ["S", "4a", 0, 0.3329, 0.9892], ["S", "4a", 0, 0.4946, 0.7157]], "relaxed_in": "r²SCAN", "starting_structure": "a calculated one from the Alexandria database"}, "ground_state": {"method": "r²SCAN", "program": "dft", "energy_above_hull_meV_per_atom": 31, "magnetic_order": "antiferromagnetic"}, "notes_on_the_results": {"notes": ["Every transition is moved up by 0.39 eV, which makes the least direct gap 0.65 eV, as in HSE06. That is also its band gap.", "The transition across r²SCAN's least direct gap is weak: its Kane energy 2|p|²/m is 0.07 eV, as a mean over polarisations (0.00 along a, 0.00 along b and 0.22 along c). The first transition at that point whose mean Kane energy is 1 eV or more lies 2.67 eV higher.", "Some polarisation reaches 1 per μm at 0.65 eV, and at 0.87 eV all of them do, a spread of 0.22 eV. By axis, it is first reached at 0.87 eV along a, 0.87 eV along b and 0.65 eV along c.", "Up to 8 eV, the mean ε₂, smoothed by 0.1 eV, has a peak of 16 at 1.2 eV.", "Light of 589 nm lies above the direct gap, so the index there is the real part of a complex one, which we haven't tested and which can change fast with the wavelength. The mean index rises by 0.0271 from 656 to 486 nm, for an Abbe number of 82.1, which doesn't count, since the crystal absorbs at or near those wavelengths.", "Sunlight (AM1.5G) offers 61.1 mA/cm² above the band gap of 0.65 eV, of which a film 500 nm thick on a mirror, with no reflection at its front, absorbs 59.1. With only the radiative loss of a perfect absorber with that gap, a film's efficiency would be 20.5%. That is as uncertain as the absorption near the edge.", "The shift exceeds the gap that it corrects, so the strength of the absorption near the edge is uncertain. Where that absorption is strong, the index is uncertain too, even at long wavelengths. In a magnet one shift for all transitions is crude, and those within an ion's own shell, which colour many such crystals, are missing. With Pa, spin–orbit coupling could lower the edge by anything from almost nothing to about 1.2 eV, and no value from this spectrum is corrected for that. If p, d or f levels of Pa form a band edge, spin–orbit coupling mixes them, which can brighten a weak or forbidden transition, though not one that parity forbids, and can shrink the spread between polarisations. r²SCAN misplaces the f levels of Pa, so the transitions from or to them are unreliable.", "The remaining notes are on the crystal's structure and ground state.", "The ground state's moments on protactinium are the spins alone, without the orbital moments that spin–orbit coupling brings. The real moments on protactinium, and their order, may be quite different, or they may vanish."]}, "run_times": {"this_property": ["HSE06 single point with band energies, 3 runs (36 atoms, 12 k-points, spin-polarised): from 46 min (bands at 4 k-points) to 57 min (bands at 7 k-points) on 32 vCPUs (Intel Xeon), summing to 2.6 h.", "PBEsol+U single point, 2 runs (36 atoms, 6 k-points, spin-polarised): 3.4 to 6.0 min each on 4 vCPUs (Intel Xeon).", "PBEsol+U search for the lowest filling of the orbitals (36 atoms, 6 k-points, spin-polarised, light settings): 9.0 min on 16 vCPUs (Intel Xeon).", "r²SCAN single point with independent-particle optics, 2 runs (36 atoms, 162 k-points, spin-polarised): 20 min (1 k-point for the optics, 139 empty bands) and 3.1 h (228 empty bands, k·p interpolation between the k-points) on 16 vCPUs (Intel Xeon).", "Together these used 139 vCPU-hours."]}}